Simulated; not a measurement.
{"material": "amorphous SiO₂/largely crystalline HfO₂ with an oxide layer of 75% Ba and 25% W", "family": "dipole layers between amorphous silica and largely crystalline hafnia", "design": {"dopant": "W", "codopant": "Ba", "share": 75}, "added_cations_1e14_per_cm2": {"Ba": 5.44, "W": 1.81}, "method": "Learned potentials made this structure. NEP89 quenched the two films, and PET-MAD relaxed them, and then, with every mass set to 25 u, melted the middle of the stack at 5000 K, held it at 3200 K for 4.5 ps, cooled it to 1400 K in 9 ps and then to 100 K, and relaxed it. r²SCAN at 500 eV (PAW, Γ point, dipole correction) then relaxed it for up to 12 steps, towards 0.12 eV/Å. Atoms tagged 0 stayed where the potentials put them, and those tagged 2 moved as one body. The undoped stacks' and crystalline oxides' values were calculated beforehand in the DFT code, with the same PAW files. A threshold shift is the vacuum step of a blank, which is the same stack with a layer of HfO₂, less this stack's.", "check_against_measurements": "This method missed its check: for six elements, differences between mean shifts were 0.32 V off, where 0.25 was allowed and predicting no change gives 0.44. That supports a large change's direction, and not its size. The other quantities are unchecked. No measured shift was compared for Ba. No measured shift was compared for W.", "limits": "There is no silicon channel, gate metal or fixed charge, and the layer was put at the interface by hand. The potentials have no explicit long-range electrostatics. PET-MAD's energies favour large dipoles more than r²SCAN's do, so it probably exaggerates differences between layers. The slab's free faces can set its gap. The melt's height is fixed by an assumed volume for each oxide, which the added thickness mostly repeats.", "note": "This is one small glass. Its step scatters from glass to glass by 0.6 to 1.2 V, depending on the layer, so only the mean of many is a prediction. A state's shares are as the DFT code divides it among the atoms, and another division would give other shares.", "zero_of_the_shifts": "The blank only adds HfO₂ to HfO₂, which should shift nothing, yet its vacuum step lies 0.26 ± 0.05 V from that of the stack with no layer, for an unknown cause. So the zero of these shifts is unsure by about that much, and those from the blank were mostly more negative than the measured ones.", "threshold_shift_of_all_cells_V": {"mean": -1.109, "standard_error": 0.077, "cells": 126, "mean_from_the_stack_with_no_layer": -0.844}, "r2SCAN": {"vacuum_step_hafnia_less_silica_eV": -0.242, "slab_gap_eV": 3.24, "highest_filled_state_shares": {"O": 0.96, "Si": 0.0, "Hf": 0.03, "W": 0.0, "Ba": 0.01}, "lowest_empty_state_shares": {"O": 0.39, "Si": 0.0, "Hf": 0.08, "W": 0.5, "Ba": 0.02}, "threshold_shift_V": -1.402, "largest_force_left_eV_per_angstrom": 0.089, "dopants": {"Ba": {"effective_coordination_number": 5.83, "oxygen_bond_angstrom": 2.719, "share_of_its_oxygens_on_Si": 0.38, "share_of_its_oxygens_on_Hf": 0.52}, "W": {"effective_coordination_number": 4.44, "oxygen_bond_angstrom": 1.826, "share_of_its_oxygens_on_Si": 0.0, "share_of_its_oxygens_on_Hf": 0.67}}, "Si_O_Si_bridges": 46, "oxygens_on_one_Si": 4, "O_O_bonds": 0}, "structure_from_the_learned_potentials": {"cell_angstrom": [10.5, 10.5, 30.0], "elements": "O Si Si O O Si Si O O Si O O Si O O O O O Si O O O O O O O O O Si O O Si O O O Si Si O O O Si O O O Si O O Si O O Si Si Si O Si O O O O Si O O Si Si Si O Si Si O O O O O O Hf O Hf Hf O O O O Hf Hf O Hf O O O O O O Hf Hf O O Hf Hf O O Hf O O Hf Hf O O O O Hf Hf O O Hf O O Hf O O O O O Hf O O Hf O Hf O Hf O O O O Hf O O O Hf O O O O Hf O W O Ba O W O O O O Ba O Ba O Ba O Ba O O Ba", "tags": "01110100000101101000111101010101000000001111011110100011100101011101100111221122212122111222121122112212222111121121112212121211122222121122112111111111111111111111", "positions_angstrom": [[0.079, 10.281, 7.74], [8.158, 3.474, 13.4], [7.132, 5.586, 11.083], [0.877, 3.727, 9.868], [1.404, 2.57, 7.536], [6.864, 3.232, 9.233], [5.028, 10.358, 7.105], [2.867, 2.865, 5.426], [10.083, 4.404, 7.76], [9.795, 4.608, 6.149], [2.537, 8.238, 8.509], [8.284, 2.784, 9.949], [1.362, 2.436, 5.915], [9.134, 8.87, 11.887], [4.509, 0.326, 11.041], [9.0, 10.304, 5.581], [7.846, 6.981, 10.66], [5.268, 10.115, 8.684], [1.043, 3.939, 8.336], [8.203, 4.44, 5.797], [8.689, 9.115, 9.25], [5.659, 6.024, 11.685], [0.207, 2.447, 11.798], [0.739, 8.823, 10.341], [4.459, 1.349, 6.801], [0.889, 9.878, 12.893], [0.972, 0.906, 5.524], [4.644, 8.155, 10.35], [0.024, 10.211, 6.103], [10.042, 0.455, 17.052], [4.045, 9.175, 6.572], [4.502, 1.989, 11.096], [6.815, 3.069, 7.58], [0.403, 8.743, 5.582], [2.076, 5.134, 7.941], [9.358, 0.05, 8.793], [3.682, 5.298, 8.163], [0.218, 3.483, 5.388], [10.279, 6.094, 5.699], [7.656, 1.917, 5.462], [4.404, 6.652, 10.865], [0.658, 7.203, 12.469], [7.827, 4.697, 12.251], [5.539, 2.491, 9.895], [0.621, 7.326, 6.322], [4.015, 5.552, 9.734], [9.504, 3.767, 14.184], [5.274, 9.65, 10.22], [6.751, 9.495, 10.907], [2.228, 7.192, 6.111], [0.279, 8.81, 11.946], [4.264, 2.882, 6.272], [7.805, 0.562, 6.326], [8.265, 0.832, 7.871], [9.244, 2.06, 11.065], [4.977, 2.429, 12.532], [6.832, 4.801, 9.692], [6.435, 10.212, 6.322], [4.238, 3.925, 7.53], [1.667, 6.221, 11.659], [4.31, 6.599, 7.41], [1.329, 6.395, 10.093], [3.308, 7.849, 7.12], [1.501, 3.26, 11.249], [1.144, 7.756, 9.19], [9.71, 0.772, 10.192], [7.058, 3.302, 6.01], [8.105, 8.588, 10.675], [3.208, 6.664, 11.968], [5.545, 3.432, 5.393], [0.199, 7.421, 7.906], [8.324, 2.05, 12.428], [8.495, 5.377, 18.867], [6.884, 1.337, 18.546], [4.178, 3.785, 23.086], [0.296, 3.788, 24.561], [8.282, 9.009, 20.213], [5.238, 8.859, 20.476], [5.594, 5.54, 22.603], [3.064, 5.535, 22.798], [2.738, 0.284, 24.609], [0.869, 4.935, 17.553], [6.842, 2.034, 24.187], [2.886, 5.506, 20.461], [8.316, 5.536, 22.799], [6.843, 9.034, 24.187], [3.903, 3.696, 21.014], [1.852, 1.836, 18.526], [1.532, 3.965, 20.222], [7.988, 7.284, 24.61], [5.547, 3.788, 24.558], [5.591, 2.038, 22.601], [3.471, 1.783, 17.049], [1.593, 9.033, 24.188], [2.104, 3.124, 16.057], [1.638, 0.099, 20.308], [1.593, 5.534, 24.189], [4.18, 7.286, 23.088], [9.518, 7.56, 20.984], [9.638, 2.57, 18.792], [1.593, 2.034, 24.187], [0.297, 0.288, 24.56], [4.292, 3.813, 16.804], [9.43, 3.785, 23.087], [9.429, 7.287, 23.087], [0.296, 7.29, 24.563], [0.342, 2.039, 22.603], [3.31, 5.528, 18.481], [6.069, 6.069, 15.438], [10.231, 4.31, 19.29], [7.563, 5.344, 20.601], [3.065, 9.034, 22.799], [1.638, 7.052, 20.159], [2.788, 1.968, 20.355], [7.988, 0.284, 24.609], [7.667, 9.81, 15.841], [9.371, 9.061, 16.902], [9.546, 0.039, 20.795], [2.738, 7.282, 24.611], [3.064, 2.037, 22.797], [6.924, 3.191, 14.386], [8.315, 9.036, 22.798], [6.289, 10.259, 17.408], [2.739, 3.784, 24.612], [4.13, 7.218, 20.978], [9.428, 0.286, 23.085], [4.865, 9.41, 18.62], [0.081, 0.828, 18.935], [7.771, 9.046, 18.305], [4.178, 0.286, 23.086], [5.546, 0.289, 24.559], [0.344, 5.54, 22.604], [8.315, 2.036, 22.797], [5.546, 7.288, 24.562], [0.78, 8.739, 20.608], [0.343, 9.038, 22.603], [10.32, 9.085, 18.848], [6.82, 7.495, 20.465], [6.843, 5.534, 24.188], [5.593, 9.038, 22.604], [8.398, 7.306, 16.02], [2.7, 5.917, 15.624], [7.989, 3.784, 24.611], [5.958, 1.746, 20.268], [6.757, 10.294, 20.652], [6.728, 7.721, 15.349], [6.566, 3.711, 20.188], [2.783, 8.472, 16.983], [6.748, 8.153, 13.66], [2.619, 4.726, 16.931], [5.375, 8.67, 16.131], [4.318, 1.977, 19.02], [9.204, 4.19, 21.019], [0.423, 8.328, 16.011], [6.283, 0.533, 13.804], [4.261, 0.453, 21.002], [4.669, 4.526, 13.933], [5.298, 1.168, 16.33], [0.609, 1.099, 14.722], [2.907, 2.506, 10.981], [7.002, 3.575, 17.173], [2.63, 0.319, 16.142], [1.654, 4.644, 12.144], [10.415, 6.042, 14.94]]}, "structure_after_r2SCAN": {"cell_angstrom": [10.5, 10.5, 30.0], "elements": "O Si Si O O Si Si O O Si O O Si O O O O O Si O O O O O O O O O Si O O Si O O O Si Si O O O Si O O O Si O O Si O O Si Si Si O Si O O O O Si O O Si Si Si O Si Si O O O O O O Hf O Hf Hf O O O O Hf Hf O Hf O O O O O O Hf Hf O O Hf Hf O O Hf O O Hf Hf O O O O Hf Hf O O Hf O O Hf O O O O O Hf O O Hf O Hf O Hf O O O O Hf O O O Hf O O O O Hf O W O Ba O W O O O O Ba O Ba O Ba O Ba O O Ba", "tags": "01110100000101101000111101010101000000001111011110100011100101011101100111221122212122111222121122112212222111121121112212121211122222121122112111111111111111111111", "positions_angstrom": [[0.079, 10.281, 7.74], [8.164, 3.529, 13.339], [7.144, 5.611, 11.036], [0.826, 3.745, 9.86], [1.404, 2.57, 7.536], [6.866, 3.24, 9.226], [5.028, 10.358, 7.105], [2.867, 2.865, 5.426], [10.083, 4.404, 7.76], [9.795, 4.608, 6.149], [2.537, 8.238, 8.509], [8.287, 2.788, 9.92], [1.362, 2.436, 5.915], [9.145, 8.871, 11.864], [4.505, 0.343, 11.023], [9.0, 10.304, 5.581], [7.84, 7.006, 10.602], [5.268, 10.115, 8.684], [1.043, 3.939, 8.336], [8.203, 4.44, 5.797], [8.698, 9.118, 9.233], [5.677, 6.027, 11.656], [0.21, 2.453, 11.78], [0.735, 8.838, 10.313], [4.459, 1.349, 6.801], [0.896, 9.937, 12.823], [0.972, 0.906, 5.524], [4.655, 8.164, 10.343], [0.024, 10.211, 6.103], [9.977, 0.603, 16.841], [4.045, 9.175, 6.572], [4.47, 2.009, 11.037], [6.815, 3.069, 7.58], [0.403, 8.743, 5.582], [2.076, 5.134, 7.941], [9.358, 0.05, 8.793], [3.682, 5.298, 8.163], [0.218, 3.483, 5.388], [10.279, 6.094, 5.699], [7.656, 1.917, 5.462], [4.417, 6.661, 10.859], [0.676, 7.234, 12.443], [7.895, 4.736, 12.167], [5.538, 2.493, 9.858], [0.621, 7.326, 6.322], [4.015, 5.557, 9.729], [9.508, 3.801, 14.126], [5.277, 9.661, 10.22], [6.767, 9.533, 10.865], [2.228, 7.192, 6.111], [0.29, 8.837, 11.92], [4.264, 2.882, 6.272], [7.805, 0.562, 6.326], [8.265, 0.832, 7.871], [9.248, 2.075, 11.045], [4.889, 2.497, 12.468], [6.834, 4.814, 9.652], [6.435, 10.212, 6.322], [4.238, 3.925, 7.53], [1.68, 6.237, 11.65], [4.31, 6.599, 7.41], [1.338, 6.402, 10.084], [3.308, 7.849, 7.12], [1.494, 3.268, 11.218], [1.144, 7.759, 9.188], [9.718, 0.787, 10.177], [7.058, 3.302, 6.01], [8.107, 8.605, 10.661], [3.219, 6.683, 11.955], [5.545, 3.432, 5.393], [0.199, 7.421, 7.906], [8.319, 2.086, 12.392], [8.479, 5.558, 18.657], [6.824, 1.492, 18.347], [4.155, 3.967, 22.869], [0.273, 3.97, 24.344], [8.246, 9.187, 20.019], [5.206, 9.033, 20.279], [5.57, 5.722, 22.386], [3.041, 5.717, 22.581], [2.715, 0.466, 24.392], [0.821, 5.038, 17.32], [6.818, 2.216, 23.97], [2.836, 5.692, 20.284], [8.292, 5.717, 22.581], [6.819, 9.216, 23.97], [3.868, 3.877, 20.79], [1.784, 2.07, 18.337], [1.477, 4.168, 20.035], [7.964, 7.465, 24.393], [5.524, 3.97, 24.341], [5.568, 2.22, 22.384], [3.424, 1.916, 16.88], [1.57, 9.214, 23.971], [2.124, 3.25, 15.826], [1.61, 0.263, 20.057], [1.569, 5.716, 23.972], [4.156, 7.467, 22.87], [9.492, 7.738, 20.772], [9.573, 2.729, 18.581], [1.569, 2.216, 23.969], [0.274, 0.47, 24.343], [4.274, 3.971, 16.631], [9.407, 3.967, 22.869], [9.406, 7.468, 22.87], [0.273, 7.471, 24.346], [0.319, 2.221, 22.386], [3.255, 5.7, 18.282], [6.052, 6.214, 15.232], [10.187, 4.46, 19.086], [7.536, 5.527, 20.395], [3.042, 9.216, 22.581], [1.609, 7.246, 19.908], [2.74, 2.163, 20.155], [7.965, 0.466, 24.392], [7.598, 9.944, 15.657], [9.325, 9.196, 16.729], [9.52, 0.22, 20.578], [2.714, 7.464, 24.394], [3.041, 2.219, 22.58], [6.9, 3.288, 14.282], [8.291, 9.218, 22.581], [6.234, 10.405, 17.23], [2.715, 3.966, 24.395], [4.084, 7.401, 20.758], [9.405, 0.468, 22.868], [4.808, 9.581, 18.426], [0.037, 0.999, 18.718], [7.71, 9.189, 18.114], [4.154, 0.468, 22.868], [5.523, 0.471, 24.342], [0.32, 5.721, 22.387], [8.292, 2.218, 22.58], [5.523, 7.47, 24.345], [0.744, 8.92, 20.393], [0.32, 9.22, 22.385], [10.25, 9.263, 18.65], [6.785, 7.67, 20.263], [6.82, 5.716, 23.971], [5.57, 9.22, 22.386], [8.35, 7.473, 15.819], [2.674, 6.049, 15.452], [7.965, 3.966, 24.394], [5.911, 1.917, 20.074], [6.724, 10.474, 20.448], [6.676, 7.876, 15.153], [6.54, 3.894, 19.957], [2.751, 8.559, 16.88], [6.669, 8.31, 13.46], [2.595, 4.858, 16.757], [5.317, 8.805, 15.944], [4.269, 2.146, 18.821], [9.162, 4.358, 20.804], [0.386, 8.405, 15.917], [6.223, 0.635, 13.71], [4.226, 0.634, 20.79], [4.618, 4.573, 13.896], [5.236, 1.296, 16.128], [0.601, 1.28, 14.588], [2.877, 2.504, 10.857], [6.971, 3.73, 17.061], [2.557, 0.423, 16.061], [1.675, 4.652, 12.104], [10.359, 6.135, 14.892]]}, "run_times": ["melt and quench of 2 cells with the learned potential PET-MAD, 64 runs (164 atoms): 1,806 to 5,911 s each on 4 vCPUs (AMD EPYC, Intel Xeon).", "r²SCAN relaxation, 127 runs (164 atoms): 127 to 850 s each on 16 vCPUs (AMD EPYC, Intel Xeon).", "HSE06 single point, 4 runs (164 atoms): 457 to 719 s each on 16 vCPUs (AMD EPYC)."]}